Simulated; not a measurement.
{"formula": "U2ZrS6", "space_group": "C2/m", "property": "magnetic ground state among collinear orders", "method": {"name": "r²SCAN+rVV10", "program": "dft", "known_error": "On compounds of Ce, Yb and the actinides in our tests, it told rightly whether a magnet has a net moment or is an antiferromagnet in 29 of 41, and gave moments to 30 of 43 that have no magnetic order. Its competing phases and elements may have used any of our builds. Put on one zero, their energies agreed within 0.13 meV per atom in nine of ten, but about one magnetic run in fifty ended in another state."}, "notes": ["The moments are spins alone, and a site's is that within a sphere whose radius is about 0.4 of its atom's shortest bond.", "A label such as S1 counts that element's sites, in the structure's order.", "A partly filled 5f shell has several states in r²SCAN, and a calculation can end in one that is up to 0.1 eV per atom above the lowest, with another gap and another ranking of the magnetic orders.", "The moments on uranium are the spins alone, without the orbital moment, which opposes the spin and is usually as large or larger. The real moments on uranium, and their order, may be quite different, or they may vanish.", "r²SCAN puts the filled 5f levels of uranium too high and the empty ones too low, so the real gap may be much wider than r²SCAN's."], "caution": "Some of these results are doubtful; see the notes after them.", "values": {"magnetic_order": "ferromagnetic", "kind_of_order_is_decided_in_this_method": null, "net_moment_μB_per_formula_unit": 4.0, "magnetisation_T": 0.2, "site_moments_μB": {"U": 1.88, "Zr": 0.04, "S1": -0.05, "S2": -0.08, "S3": -0.03}, "list_of_orders_from_another_structure_or_filling": [{"order": "parallel spins", "energy_meV_per_magnetic_atom": 0}, {"order": "spins opposed in none of the U–U pairs at 3.93 Å, none at 4.08 Å and all at 6.15 Å", "energy_meV_per_magnetic_atom": 1.4}, {"order": "spins opposed in half of the U–U pairs at 3.93 Å, 1/4 at 4.08 Å and 1/6 at 6.15 Å", "energy_meV_per_magnetic_atom": 1.6}, {"order": "spins opposed in none of the U–U pairs at 3.93 Å, none at 4.08 Å and 1/3 at 6.15 Å", "energy_meV_per_magnetic_atom": 16.5}, {"order": "spins opposed in all of the U–U pairs at 3.93 Å, half at 4.08 Å and 2/3 at 6.15 Å", "energy_meV_per_magnetic_atom": 30}]}, "structure": {"cell": {"a": 16.106, "b": 3.951, "c": 7.355, "beta": 96.66}, "sites": [["U", "4i", 0.3355, 0, 0.6786], ["Zr", "2a", 0, 0, 0], ["S", "4i", 0.159, 0, 0.07], ["S", "4i", 0.1685, 0, 0.5696], ["S", "4i", 0.5024, 0, 0.7676]], "relaxed_in": "r²SCAN+rVV10", "starting_structure": "a calculated one from the Alexandria database"}, "ground_state": {"method": "r²SCAN+rVV10", "program": "dft", "energy_above_hull_meV_per_atom": 87}, "notes_on_the_results": {"notes": ["By their coarse meshes of k-points, the list's energies can be several meV off.", "The runs in the list of orders had another structure, spin state or filling of the orbitals than the ground state, so their energies don't measure the coupling of its spins.", "This is the lowest state found from 19 collinear starts. The list's distances and energies, per U, are from rougher runs with fewer k-points, on the structure to which parallel spins first relaxed. With the two compared states relaxed and with the full k-points, the best other state of short period (spins opposed in none of the pairs at 3.93 Å, all at 4.08 Å and all at 6.15 Å) lies 25 meV per U higher. An order that turns over less often, as with two layers up and two down, or unevenly, as with one spin in four, lies closer to parallel spins, at +19.8 meV per U with the full k-points, but isn't counted as the best other state. The list leaves out further states, from +16.7 up. In the list, the states at 0, +1.4 and +16.5 are metals.", "Parallel spins gain 28 meV per U by a distortion that changes the crystal's symmetry, to which an opposed order led. Much of that gain may come from another filling of the f orbitals, and not from the atoms' moves.", "A distortion to a lower symmetry shifts atoms by up to 0.04 Å, which is averaged out in the structure that is given. Before that averaging, half of U has 6 S at 2.68 to 2.72 Å and half has 6 S at 2.68 to 2.73 Å.", "Another order, which lay 1.4 meV per U above parallel spins in the rougher runs, has no final run on this state's structure. So their lead may be smaller.", "A further run with spin–orbit coupling isn't counted, since we couldn't show that it has the same state of the electrons.", "The bands are those of the cell of 36 atoms that gives the energy. It is made of copies or near copies of a smaller one, of 9 atoms, but a fresh run in that ended 4.6 meV per atom higher, with no gap on its own k-mesh. Such a difference can come from another state of the electrons, from a slight distortion that is lost, or from the k-mesh.", "A further start on the same structure and k-points, with the DFT code's light search for a lower state, ended at the same energy. That search tries few states, and is no full test of this one's stability, so there may be a lower one, with other bands."]}}